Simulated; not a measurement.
{"formula": "Na2GeO3", "space_group": "Cmc2_1", "property": "Seebeck coefficient against doping and temperature", "of": {"carriers": "holes"}, "method": {"name": "Boltzmann equation at a constant relaxation time, on HSE06's bands with spin–orbit coupling, as our own script fitted them to its levels and r²SCAN's", "program": "The DFT code and BoltzTraP2 26.3.1", "known_error": "In our only tests with gaps over 1 eV in r²SCAN, on three oxides and TiCoSb, whose gaps reach 2.2 eV, it fell short of all 14 measured coefficients, typically by a third."}, "notes": ["BoltzTraP2 interpolated the bands from 119 k-points that symmetry leaves distinct, and misses further points near the edges by about 2 meV.", "Each mass is that of one parabolic band with as many holes and the same conductivity or Seebeck coefficient.", "The values without an axis are for grains of all orientations side by side.", "While one sign of carrier conducts, the coefficient depends on how the relaxation time changes with energy, and not on its length. The second set of values has scattering in proportion to the density of states, which in doped crystals missed measurements by more, nearly always falling short, and sometimes had the wrong sign.", "Doping only moves the Fermi level in the static crystal's bands, which is crude at 10²¹ per cm³. Phonon drag and polarons are left out, and whether the crystal can be so doped or so heated isn't calculated.", "The remaining notes are on the crystal's structure and ground state.", "The gap in r²SCAN is typically 20 to 30% too narrow, by our tests."], "caution": "Some of these results are doubtful; see the notes after them.", "values": {"net_doping_per_cm3": [1e+18, 1e+19, 1e+20, 1e+21], "seebeck_coefficient_microvolt_per_K": {"300 K": [757, 559, 362, 178], "600 K": [824, 625, 427, 229], "900 K": [853, 655, 456, 258]}, "seebeck_coefficient_with_scattering_by_density_of_states_microvolt_per_K": {"300 K": [675, 477, 282, 111], "600 K": [772, 574, 376, 184], "900 K": [819, 621, 423, 226]}, "seebeck_coefficient_by_axis_microvolt_per_K": {"a": {"300 K": [760, 562, 365, 179], "600 K": [816, 618, 420, 220], "900 K": [842, 643, 444, 245]}, "b": {"300 K": [759, 561, 365, 184], "600 K": [835, 636, 438, 241], "900 K": [868, 670, 471, 273]}, "c": {"300 K": [752, 554, 357, 174], "600 K": [826, 628, 430, 233], "900 K": [858, 660, 462, 263]}}, "conductivity_over_relaxation_time_1e18_per_ohm_m_s": {"300 K": [0.0071, 0.071, 0.7, 6.5], "600 K": [0.0048, 0.048, 0.47, 4.4], "900 K": [0.0033, 0.033, 0.33, 3.1]}, "conductivity_over_relaxation_time_by_axis_1e18_per_ohm_m_s": {"a": {"300 K": [0.0096, 0.096, 0.95, 9.0], "600 K": [0.0063, 0.063, 0.63, 5.9], "900 K": [0.0042, 0.042, 0.42, 3.9]}, "b": {"300 K": [0.0042, 0.042, 0.42, 3.9], "600 K": [0.003, 0.03, 0.3, 2.8], "900 K": [0.0022, 0.022, 0.22, 2.1]}, "c": {"300 K": [0.0075, 0.075, 0.74, 6.7], "600 K": [0.005, 0.05, 0.49, 4.6], "900 K": [0.0035, 0.035, 0.35, 3.4]}}, "fermi_level_below_the_valence_band_top_eV": {"300 K": [-0.16, -0.1, -0.04, 0.03], "600 K": [-0.39, -0.27, -0.15, -0.03], "900 K": [-0.64, -0.46, -0.28, -0.1]}, "conductivity_mass_in_electron_masses": {"300 K": [4.0, 4.0, 4.0, 4.3], "600 K": [5.9, 5.9, 6.0, 6.4], "900 K": [8.5, 8.5, 8.5, 9.0]}, "seebeck_mass_in_electron_masses": {"300 K": [7.7, 7.7, 7.8, 7.9], "600 K": [6.5, 6.5, 6.4, 6.2], "900 K": [5.4, 5.4, 5.4, 5.2]}, "highest_power_factor_over_relaxation_time_1e10_W_per_m_K2_s": {"300 K": 21, "600 K": 23, "900 K": 21}, "doping_at_that_power_factor_per_cm3": {"300 K": 1e+21, "600 K": 1e+21, "900 K": 1e+21}, "seebeck_coefficient_at_that_power_factor_microvolt_per_K": {"300 K": 178, "600 K": 229, "900 K": 258}, "gap_of_these_bands_eV": 4.92}, "structure": {"cell": {"a": 10.85, "b": 6.219, "c": 4.888}, "sites": [["Na", "8b", 0.1676, 0.161, 0], ["Ge", "4a", 0, 0.3358, 0.4626], ["O", "4a", 0, 0.3946, 0.0975], ["O", "8b", 0.1367, 0.2039, 0.5235]], "relaxed_in": "r²SCAN", "starting_structure": "a measured one from the Crystallography Open Database"}, "ground_state": {"method": "r²SCAN", "program": "dft", "energy_above_hull_meV_per_atom": 0, "magnetic_order": "none"}, "notes_on_the_results": {"notes": ["The bands are r²SCAN's, corrected by a fit to HSE06's own levels at 41 k-points. Near the edges the fit misses a point that is left out of it by about 3 meV, on average.", "The bands have a gap of 4.92 eV, against a gap of 3.78 eV in r²SCAN with spin–orbit coupling.", "Within 0.3 eV of their top, the valence bands have maxima at the zone-boundary point k = (0, 0, 0.5) (one valley, shared by 2 bands) and at the zone-boundary point k = (1, 0, 0) (one valley, 0.04 eV lower). Here k is in the reciprocal axes of the conventional cell. Valleys with a barrier of under 15 meV between them count as one.", "The highest power factor is sought among the dopings of 10¹⁷ to 10²¹ per cm³ that give the coefficient the carriers' own sign, and leave the Fermi level within 0.5 eV of the gap. At 300, 600 and 900 K it is still rising at one of those limits."]}, "run_times": {"this_property": ["r²SCAN+SOC single point with band energies, 5 runs (12 atoms, 75 k-points): from 8 s (bands at 4 k-points) to 42 s (bands at 80 k-points) on 16 vCPUs (Intel Xeon), summing to 98 s.", "Gaussian-process model of a hybrid's correction to the bands, 3 runs: 1 to 2 s each on 4 vCPUs, summing to 4 s.", "HSE06+SOC single point with band energies, 2 runs (12 atoms, 32 k-points, light settings): 1.8 min (bands at 18 k-points) and 2.0 min (bands at 12 k-points) on 16 vCPUs (Intel Xeon).", "BoltzTraP2, band interpolation and Boltzmann transport (12 atoms, 20 bands, 119 irreducible k-points): 15 s on 4 vCPUs (Intel Xeon).", "BoltzTraP2, band interpolation and search for valleys (12 atoms, 20 bands, 119 irreducible k-points): 6 s on 4 vCPUs (Intel Xeon).", "Together these used 88 vCPU-minutes."]}}